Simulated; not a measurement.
{"material": "amorphous SiO₂/largely crystalline HfO₂ with an oxide layer of 50% Al and 50% In", "family": "dipole layers between amorphous silica and largely crystalline hafnia", "design": {"dopant": "Al", "codopant": "In", "share": 50}, "added_cations_1e14_per_cm2": {"Al": 3.63, "In": 3.63}, "method": "Learned potentials made this structure. NEP89 quenched the two films, and PET-MAD relaxed them, and then, with every mass set to 25 u, melted the middle of the stack at 5000 K, held it at 3200 K for 4.5 ps, cooled it to 1400 K in 9 ps and then to 100 K, and relaxed it. r²SCAN at 500 eV (PAW, Γ point, dipole correction) then relaxed it for up to 12 steps, towards 0.12 eV/Å. Atoms tagged 0 stayed where the potentials put them, and those tagged 2 moved as one body. The undoped stacks' and crystalline oxides' values were calculated beforehand in the DFT code, with the same PAW files. A threshold shift is the vacuum step of a blank, which is the same stack with a layer of HfO₂, less this stack's.", "check_against_measurements": "This method missed its check: for six elements, differences between mean shifts were 0.32 V off, where 0.25 was allowed and predicting no change gives 0.44. That supports a large change's direction, and not its size. The other quantities are unchecked. Measured with Al alone, in other stacks: +40 mV for each 10¹⁴/cm² (Suarez-Segovia et al., IEEE Electron Device Letters), and +0.12 V for 0.56 nm of its oxide (Zheng et al., IEEE Transactions on Electron Devices, 2022). No measured shift was compared for In.", "limits": "There is no silicon channel, gate metal or fixed charge, and the layer was put at the interface by hand. The potentials have no explicit long-range electrostatics. PET-MAD's energies favour large dipoles more than r²SCAN's do, so it probably exaggerates differences between layers. The slab's free faces can set its gap. The melt's height is fixed by an assumed volume for each oxide, which the added thickness mostly repeats.", "note": "This is one small glass. Its step scatters from glass to glass by 0.6 to 1.2 V, depending on the layer, so only the mean of many is a prediction. A state's shares are as the DFT code divides it among the atoms, and another division would give other shares.", "zero_of_the_shifts": "The blank only adds HfO₂ to HfO₂, which should shift nothing, yet its vacuum step lies 0.26 ± 0.05 V from that of the stack with no layer, for an unknown cause. So the zero of these shifts is unsure by about that much, and those from the blank were mostly more negative than the measured ones.", "threshold_shift_of_all_cells_V": {"mean": 0.037, "standard_error": 0.075, "cells": 128, "mean_from_the_stack_with_no_layer": 0.302}, "r2SCAN": {"vacuum_step_hafnia_less_silica_eV": -2.049, "slab_gap_eV": 3.509, "highest_filled_state_shares": {"O": 0.95, "Si": 0.03, "Hf": 0.0, "Al": 0.0, "In": 0.01}, "lowest_empty_state_shares": {"O": 0.55, "Si": 0.01, "Hf": 0.1, "Al": 0.03, "In": 0.3}, "threshold_shift_V": 0.431, "largest_force_left_eV_per_angstrom": 0.065, "dopants": {"Al": {"effective_coordination_number": 3.94, "oxygen_bond_angstrom": 1.772, "share_of_its_oxygens_on_Si": 0.4, "share_of_its_oxygens_on_Hf": 0.53}, "In": {"effective_coordination_number": 4.6, "oxygen_bond_angstrom": 2.109, "share_of_its_oxygens_on_Si": 0.29, "share_of_its_oxygens_on_Hf": 0.65}}, "Si_O_Si_bridges": 43, "oxygens_on_one_Si": 10, "O_O_bonds": 0}, "structure_from_the_learned_potentials": {"cell_angstrom": [10.5, 10.5, 29.0], "elements": "O O O O Si O Si O O O O O Si O O Si Si Si O Si Si O O O Si O Si O O Si O O O Si O O O O O Si Si O O Si O O O O O Si Si O O O O O O Si Si O Si O O O Si Si O O Si O O Si O O Hf Hf O O O O O O O O O Hf Hf O Hf O Hf Hf Hf Hf O O Hf O Hf O O O O O O O O Hf Hf O Hf Hf Hf O O O Hf O O O O O O Hf O Hf O O O O O O Hf Hf O O O Hf O O O O Hf Hf O O Al O O In O O O O O Al Al In In O O Al O In", "tags": "10110000110111101011100100001110110111110001000101110100000011100101001011211212112221121211122221221211121222221122222121121111121221211112221211111111111111111111", "positions_angstrom": [[4.656, 5.172, 10.455], [8.443, 6.073, 7.949], [5.667, 7.075, 12.518], [6.115, 1.178, 11.995], [9.724, 2.888, 8.43], [2.887, 0.908, 8.135], [4.263, 3.494, 7.102], [10.034, 6.24, 5.939], [0.716, 9.033, 10.3], [0.882, 1.621, 15.26], [4.219, 4.968, 6.436], [9.915, 6.332, 10.428], [3.37, 1.877, 9.407], [3.595, 7.492, 10.861], [1.086, 7.041, 12.119], [7.697, 0.242, 5.96], [1.445, 2.827, 11.86], [8.454, 5.959, 6.316], [5.841, 3.923, 13.258], [0.832, 5.809, 11.068], [4.388, 8.048, 12.142], [3.634, 6.554, 8.297], [2.22, 6.694, 6.133], [0.823, 4.393, 11.954], [1.938, 1.7, 7.048], [7.77, 4.581, 5.726], [6.352, 8.117, 6.22], [4.83, 7.526, 6.075], [7.618, 5.033, 10.157], [5.591, 0.161, 10.901], [0.128, 1.907, 11.919], [3.028, 2.708, 6.346], [8.902, 8.808, 9.117], [8.916, 5.51, 9.405], [8.655, 2.882, 7.243], [9.191, 1.981, 9.696], [4.881, 9.506, 11.766], [7.384, 9.055, 13.601], [2.308, 2.415, 10.55], [9.109, 1.816, 11.318], [7.491, 9.409, 8.603], [9.236, 10.458, 5.516], [0.541, 7.594, 8.034], [0.687, 8.613, 11.866], [6.641, 9.567, 5.488], [3.904, 3.24, 8.695], [10.012, 4.357, 9.065], [6.636, 9.939, 9.883], [6.643, 8.289, 7.802], [3.562, 6.164, 9.882], [2.329, 1.676, 14.613], [1.801, 9.624, 12.456], [7.672, 0.173, 7.594], [9.785, 8.789, 12.658], [0.144, 10.117, 7.801], [0.609, 8.67, 5.633], [5.844, 3.1, 6.932], [0.024, 8.908, 8.882], [0.727, 7.261, 6.433], [7.322, 1.73, 5.408], [8.67, 9.896, 13.02], [2.328, 2.539, 13.22], [2.026, 5.618, 10.027], [1.306, 0.767, 5.876], [0.179, 10.134, 6.171], [2.412, 9.296, 13.933], [0.671, 2.4, 7.849], [8.629, 0.292, 11.67], [3.73, 6.478, 6.7], [7.495, 7.1, 5.674], [4.502, 0.976, 10.05], [7.357, 3.101, 6.314], [8.006, 0.297, 19.206], [10.198, 8.993, 19.914], [7.471, 7.123, 23.164], [9.552, 5.094, 14.339], [5.105, 8.917, 19.846], [8.619, 1.873, 23.592], [5.105, 5.345, 19.96], [8.945, 3.624, 21.779], [5.654, 0.256, 17.359], [10.076, 7.697, 17.63], [3.368, 5.37, 23.59], [0.971, 3.62, 21.586], [0.932, 8.872, 23.545], [1.245, 0.024, 19.475], [9.106, 9.605, 18.069], [8.62, 8.871, 23.592], [6.286, 3.849, 19.139], [6.22, 3.625, 21.579], [7.124, 0.291, 15.767], [4.019, 1.977, 17.729], [0.64, 7.169, 19.338], [7.471, 3.623, 23.166], [3.374, 8.877, 23.588], [6.178, 8.874, 23.533], [4.81, 8.875, 22.059], [3.084, 0.379, 18.542], [10.062, 8.874, 22.07], [3.374, 1.874, 23.588], [8.611, 1.111, 16.676], [3.69, 3.623, 21.771], [7.921, 9.019, 16.431], [1.747, 6.135, 17.901], [5.216, 1.958, 19.63], [3.695, 7.124, 21.779], [2.842, 3.364, 18.264], [4.81, 1.875, 22.059], [7.474, 0.122, 23.165], [0.93, 1.875, 23.547], [10.062, 1.874, 22.071], [2.224, 3.622, 23.169], [6.162, 0.158, 19.407], [7.058, 5.609, 18.304], [8.943, 7.126, 21.774], [6.174, 5.374, 23.536], [2.224, 7.123, 23.17], [6.221, 7.122, 21.578], [0.973, 7.126, 21.585], [8.105, 3.229, 19.133], [3.694, 0.126, 21.772], [3.924, 5.233, 15.895], [2.14, 8.551, 19.35], [2.229, 0.123, 23.171], [8.824, 6.013, 15.868], [6.113, 7.059, 19.489], [0.362, 10.422, 17.772], [0.092, 1.748, 19.927], [5.59, 3.253, 17.309], [0.926, 5.378, 23.537], [5.258, 7.396, 17.659], [8.616, 5.376, 23.589], [4.808, 5.373, 22.061], [1.948, 4.481, 16.834], [6.178, 1.876, 23.532], [7.689, 8.082, 18.824], [10.218, 5.417, 19.914], [10.016, 3.51, 19.198], [0.235, 3.669, 17.413], [8.947, 0.123, 21.779], [0.972, 0.122, 21.59], [6.222, 0.122, 21.579], [7.602, 7.047, 16.922], [10.058, 5.376, 22.065], [8.83, 0.458, 14.272], [3.594, 8.186, 13.588], [4.547, 6.87, 16.07], [3.202, 8.01, 16.275], [3.316, 2.491, 15.712], [3.716, 8.894, 18.066], [6.339, 1.851, 14.727], [3.033, 0.212, 14.486], [0.924, 5.466, 15.218], [6.193, 7.002, 15.31], [1.129, 8.816, 14.765], [6.968, 7.327, 13.702], [9.663, 1.711, 15.314], [6.316, 5.185, 11.642], [1.092, 7.39, 16.144], [8.066, 6.024, 13.254], [9.162, 3.291, 14.77], [6.724, 2.382, 13.022], [8.172, 2.853, 12.128], [5.163, 3.674, 15.206]]}, "structure_after_r2SCAN": {"cell_angstrom": [10.5, 10.5, 29.0], "elements": "O O O O Si O Si O O O O O Si O O Si Si Si O Si Si O O O Si O Si O O Si O O O Si O O O O O Si Si O O Si O O O O O Si Si O O O O O O Si Si O Si O O O Si Si O O Si O O Si O O Hf Hf O O O O O O O O O Hf Hf O Hf O Hf Hf Hf Hf O O Hf O Hf O O O O O O O O Hf Hf O Hf Hf Hf O O O Hf O O O O O O Hf O Hf O O O O O O Hf Hf O O O Hf O O O O Hf Hf O O Al O O In O O O O O Al Al In In O O Al O In", "tags": "10110000110111101011100100001110110111110001000101110100000011100101001011211212112221121211122221221211121222221122222121121111121221211112221211111111111111111111", "positions_angstrom": [[4.708, 5.181, 10.44], [8.443, 6.073, 7.949], [5.915, 7.178, 12.417], [6.239, 1.336, 11.822], [9.724, 2.888, 8.43], [2.887, 0.908, 8.135], [4.263, 3.494, 7.102], [10.034, 6.24, 5.939], [0.773, 9.028, 10.272], [1.178, 1.661, 15.177], [4.219, 4.968, 6.436], [9.974, 6.353, 10.396], [3.377, 1.876, 9.39], [3.775, 7.551, 10.81], [1.162, 7.044, 12.112], [7.697, 0.242, 5.96], [1.536, 2.863, 11.842], [8.454, 5.959, 6.316], [6.028, 3.97, 13.171], [0.88, 5.836, 11.042], [4.587, 8.107, 12.082], [3.634, 6.554, 8.297], [2.22, 6.694, 6.133], [0.844, 4.429, 11.969], [1.938, 1.7, 7.048], [7.77, 4.581, 5.726], [6.352, 8.117, 6.22], [4.83, 7.526, 6.075], [7.672, 5.026, 10.138], [5.649, 0.233, 10.866], [0.258, 1.894, 11.917], [3.028, 2.708, 6.346], [8.903, 8.807, 9.133], [8.954, 5.531, 9.387], [8.655, 2.882, 7.243], [9.259, 1.958, 9.68], [5.027, 9.605, 11.829], [7.588, 9.169, 13.596], [2.327, 2.469, 10.502], [9.248, 1.823, 11.29], [7.491, 9.409, 8.603], [9.236, 10.458, 5.516], [0.541, 7.594, 8.034], [0.842, 8.635, 11.835], [6.641, 9.567, 5.488], [3.904, 3.24, 8.695], [10.012, 4.357, 9.065], [6.65, 9.947, 9.869], [6.643, 8.289, 7.802], [3.633, 6.196, 9.876], [2.608, 1.743, 14.509], [2.0, 9.628, 12.349], [7.672, 0.173, 7.594], [9.974, 8.837, 12.664], [0.144, 10.117, 7.801], [0.609, 8.67, 5.633], [5.844, 3.1, 6.932], [0.024, 8.908, 8.882], [0.727, 7.261, 6.433], [7.322, 1.73, 5.408], [8.883, 9.967, 12.97], [2.508, 2.637, 13.138], [2.106, 5.645, 10.059], [1.306, 0.767, 5.876], [0.179, 10.134, 6.171], [2.654, 9.364, 13.822], [0.671, 2.4, 7.849], [8.749, 0.301, 11.602], [3.73, 6.478, 6.7], [7.495, 7.1, 5.674], [4.474, 0.95, 10.051], [7.357, 3.101, 6.314], [8.455, 0.31, 19.056], [10.678, 9.066, 19.736], [8.001, 7.204, 22.979], [9.95, 5.154, 14.067], [5.592, 8.99, 19.683], [9.149, 1.954, 23.407], [5.61, 5.412, 19.791], [9.475, 3.706, 21.594], [6.009, 0.247, 17.219], [10.528, 7.765, 17.471], [3.899, 5.451, 23.405], [1.501, 3.702, 21.401], [1.462, 8.954, 23.36], [1.671, 0.088, 19.284], [9.547, 9.655, 17.877], [9.15, 8.952, 23.407], [6.76, 3.915, 18.968], [6.75, 3.706, 21.395], [7.459, 0.299, 15.612], [4.412, 2.074, 17.615], [1.132, 7.243, 19.142], [8.001, 3.704, 22.981], [3.905, 8.958, 23.404], [6.709, 8.956, 23.348], [5.341, 8.956, 21.874], [3.5, 0.478, 18.4], [10.593, 8.955, 21.885], [3.904, 1.955, 23.403], [8.916, 1.166, 16.536], [4.22, 3.704, 21.586], [8.32, 9.069, 16.279], [2.165, 6.168, 17.702], [5.671, 2.04, 19.474], [4.225, 7.205, 21.594], [3.257, 3.462, 18.131], [5.34, 1.956, 21.874], [8.004, 0.203, 22.98], [1.46, 1.956, 23.362], [10.592, 1.956, 21.886], [2.754, 3.703, 22.984], [6.616, 0.233, 19.248], [7.489, 5.653, 18.07], [9.473, 7.208, 21.589], [6.704, 5.455, 23.351], [2.754, 7.204, 22.985], [6.751, 7.203, 21.393], [1.503, 7.207, 21.4], [8.576, 3.305, 18.975], [4.224, 0.207, 21.587], [4.299, 5.289, 15.797], [2.612, 8.629, 19.122], [2.759, 0.204, 22.986], [9.354, 6.198, 15.608], [6.585, 7.132, 19.297], [0.774, 10.528, 17.593], [0.562, 1.824, 19.76], [6.018, 3.288, 17.163], [1.456, 5.459, 23.352], [5.665, 7.478, 17.518], [9.147, 5.457, 23.404], [5.338, 5.454, 21.876], [2.343, 4.512, 16.638], [6.708, 1.957, 23.348], [8.184, 8.087, 18.641], [10.704, 5.5, 19.744], [10.484, 3.589, 19.058], [0.643, 3.715, 17.259], [9.477, 0.204, 21.595], [1.503, 0.204, 21.405], [6.752, 0.204, 21.394], [8.081, 7.081, 16.723], [10.588, 5.458, 21.88], [9.14, 0.55, 14.163], [3.769, 8.186, 13.501], [4.939, 6.915, 15.969], [3.605, 8.069, 16.115], [3.626, 2.55, 15.589], [4.196, 9.03, 17.852], [6.628, 1.869, 14.601], [3.31, 0.289, 14.298], [1.344, 5.448, 15.007], [6.577, 7.003, 15.186], [1.406, 8.93, 14.718], [7.273, 7.391, 13.57], [9.964, 1.814, 15.215], [6.376, 5.245, 11.586], [1.489, 7.373, 15.949], [8.364, 6.094, 13.114], [9.527, 3.408, 14.654], [6.901, 2.438, 12.914], [8.372, 2.895, 12.103], [5.522, 3.729, 15.137]]}, "run_times": ["melt and quench of 2 cells with the learned potential PET-MAD, 64 runs (164 atoms): 1,983 to 5,738 s each on 4 vCPUs (AMD EPYC, Intel Xeon).", "r²SCAN relaxation, 128 runs (164 atoms): 97 to 1,461 s each on 16 vCPUs (AMD EPYC, Intel Xeon).", "HSE06 single point, 4 runs (164 atoms): 412 to 609 s each on 16 vCPUs (AMD EPYC)."]}